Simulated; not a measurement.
{"formula": "Zr2Pd2Al", "space_group": "C2/c", "property": "electric field gradients and quadrupole couplings", "method": {"name": "r²SCAN", "program": "our DFT code", "known_error": "In our tests on 74 crystals, 83 quadrupole couplings of various elements lay typically 10% from the measured ones, and within 25% four times in five, though small ones can be far off."}, "notes": ["The gradients are for atoms at rest. Vzz is the tensor's principal value of largest size. A coupling is the size of eQVzz/h, for the isotope's tabulated quadrupole moment Q (Stone, IAEA, INDC(NDS)-0833, 2021).", "The gradient at Pd is what is left of large parts that cancel. In our repeats of gradients over 0.3 × 10²¹ V/m² that passed our other checks, our DFT code's and VASP's sizes differed by over a quarter at 3 of 36 sites of Pd and 12 of 55 of Pt."], "caution": "Some of these results are doubtful; see the notes after them.", "values": {"sites": {"Zr": {"Vzz_1e21_V_per_m2": -2.47, "asymmetry": 0.78, "isotope": "91Zr", "quadrupole_coupling_size_MHz": 10.5, "highest_NQR_line_MHz": 2.88}, "Pd": {"Vzz_1e21_V_per_m2": 8.2, "asymmetry": 0.53, "isotope": "105Pd", "quadrupole_coupling_size_MHz": 131, "highest_NQR_line_MHz": 37.4}, "Al": {"Vzz_1e21_V_per_m2": -0.79, "asymmetry": 0.33, "Vzz_axis": "at 53° to its shortest bond (to Pd)", "isotope": "27Al", "quadrupole_coupling_size_MHz": 2.79, "highest_NQR_line_MHz": 0.821}}}, "structure": {"cell": {"a": 9.335, "b": 5.774, "c": 7.047, "beta": 107.85}, "sites": [["Zr", "8f", 0.1624, 0.1138, 0.1519], ["Pd", "8f", 0.1177, 0.3721, 0.4724], ["Al", "4e", 0, 0.7171, 0.25]], "relaxed_in": "r²SCAN", "starting_structure": "a calculated one from the Alexandria database"}, "ground_state": {"method": "r²SCAN", "program": "our DFT code", "energy_above_hull_meV_per_atom": 51, "magnetic_order": "none"}, "notes_on_the_results": {"notes": ["By Löwdin's projections, Al's p orbital along the axis of Vzz holds 0.91 electrons, and the two across it 0.88 each on average. These counts move charge from anions to cations, so they compare only between sites with like neighbours, and to about 0.03 electron. In our tests an imbalance of under 0.2 electron followed the gradient poorly.", "At Zr and Pd, a coarser mesh of k-points may change the gradient by up to a quarter, or by 0.04 × 10²¹ V/m² where it is small."]}, "run_times": {"this_property": ["Our DFT code, r²SCAN single point with electric field gradients, 2 runs (10 atoms): 20 s (1,152 k-points) and 26 s (2,160 k-points) on 16 vCPUs (AMD EPYC).", "Our DFT code, r²SCAN single point (10 atoms, 567 k-points): 16 s on 16 vCPUs (AMD EPYC).", "Together these used 17 vCPU-minutes."]}}